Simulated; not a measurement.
{"formula": "Rb2CuAuBr6", "space_group": "I4/mmm", "property": "refractive index and optical absorption", "method": {"name": "r²SCAN+rVV10 by independent particles, moved to HSE06's gap, without excitons, local fields, phonons or spin–orbit coupling", "program": "dft"}, "notes": ["If this gap lies between the filled and the empty d levels of Au and Cu, HSE06 may overstate it, since in pyrite it sets such levels over 1 eV farther apart than GW does (Zhang and Jiang, 2021, Front. Chem. 9, 747972). The onsets would then be too high, and the index too low.", "Coordinates of k are in the reciprocal axes of the conventional cell.", "The remaining notes are on the crystal's structure and ground state.", "r²SCAN+rVV10 puts Cu's and Ag's filled d levels too high, so such a compound's gap is typically 1 to 2 eV too narrow, and can close."], "caution": "Some of these results are doubtful; see the notes after them.", "values": {"refractive_index_at_long_wavelengths": 3.36, "electronic_permittivity": 12.1, "refractive_index_at_589_nm": 1.47, "refractive_index_at_589_nm_by_polarisation": {"across c": 0.95, "along c": 2.52}, "birefringence_at_long_wavelengths": 1.873, "birefringence_at_589_nm": 1.565, "abbe_number": null, "onset_of_direct_absorption_at_1_per_μm_eV": 0.77, "onset_above_band_gap_eV": 0.07, "onset_of_direct_absorption_at_10_per_μm_eV": 0.85, "direct_absorption_at_589_nm_per_μm": 34, "efficiency_of_an_ideal_solar_cell_0.5_μm_thick_by_direct_absorption_percent": 21.9}, "structure": {"cell": {"a": 7.419, "c": 10.958}, "sites": [["Rb", "4d", 0, 0.5, 0.25], ["Cu", "2a", 0, 0, 0], ["Au", "2b", 0, 0, 0.5], ["Br", "4e", 0, 0, 0.2115], ["Br", "8h", 0.2619, 0.2619, 0]], "relaxed_in": "r²SCAN+rVV10", "starting_structure": "a calculated one from the Open Quantum Materials Database"}, "ground_state": {"method": "r²SCAN+rVV10", "program": "dft", "energy_above_hull_meV_per_atom": 0, "magnetic_order": "none"}, "notes_on_the_results": {"notes": ["The shift to HSE06's gap, of 0.41 eV, is probably set by d or f levels. It would then be false for the other transitions, and this spectrum far from the real one.", "Every transition is moved up by 0.41 eV, which makes the least direct gap 0.77 eV, as in HSE06. The band gap in HSE06 is 0.70 eV, and without phonons nothing is absorbed between the two.", "The transition across r²SCAN+rVV10's least direct gap, at a point near k = (0.44, 0, 0), is allowed: its Kane energy 2|p|²/m is 2.00 eV, as a mean over polarisations (3.0 across c and 0.00 along c).", "Some polarisation reaches 1 per μm at 0.77 eV, and at 1.23 eV all of them do, a spread of 0.47 eV. By axis, it is first reached at 0.77 eV across c and 1.23 eV along c.", "Up to 8 eV, the mean ε₂, smoothed by 0.1 eV, has peaks of 15 at 1.0 eV, 16 at 1.5 eV and 2.8 at 4.9 eV.", "Light of 589 nm lies above the direct gap, so the index there is the real part of a complex one, which we haven't tested and which can change fast with the wavelength. The mean index doesn't rise from 656 nm to 486, where it is 1.63 and 1.03, so it has no Abbe number.", "The mean indices, the absorption, its onsets and the efficiency are from n and k averaged over the three principal polarisations, whose permittivities are the eigenvalues of the complex tensor. The electronic permittivity is the mean of those eigenvalues in the static limit, and so needn't be the mean index squared. At 589 nm the three polarisations have indices of 0.95, 0.95 and 2.52, and coefficients 4πk/λ of 47, 47 and 8.2 per μm. Where the polarisations differ much, a real film or powder can be far from their mean, depending on its grains' size and orientation. Strong transitions at lower photon energies push at least one polarisation's ε₁ near or below zero there. Local fields and those transitions' lifetimes would move and weaken that resonance, so the values at this wavelength are only rough.", "Sunlight (AM1.5G) offers 60.7 mA/cm² above the band gap of 0.70 eV, of which a film 500 nm thick on a mirror, with no reflection at its front, absorbs 56.5 by direct transitions. With only the radiative loss of a perfect absorber with that gap, a film's efficiency would be 21.9%. That is as uncertain as the absorption near the edge.", "The shift exceeds the gap that it corrects, so the strength of the absorption near the edge is uncertain. If p, d or f levels of Au form a band edge, spin–orbit coupling mixes them, which can shrink the spread between polarisations.", "Where absorption is strong near so narrow a direct gap, a small error in that gap changes the index greatly, even at long wavelengths. So the index, the permittivity and any birefringence may be far off.", "The onsets share the error of HSE06's gap. In our one test on a compound with trivalent Cu, Ag or Au, the mixed-valent AgO, HSE06's gap was a few tenths of an eV narrower than the measured one. But that measurement is probably of its wider, direct gap, so the test may show no error. HSE06 often overstates other metals' gaps between d levels."], "on_the_method": {"known_error": "In our test on pyrite, in which so large a shift was set by d levels, this method put the edge of absorption over 1 eV too high."}}, "run_times": {"this_property": ["HSE06 single point with band energies, 3 runs (10 atoms, 75 k-points): from 28 s (bands at 12 k-points) to 33 s (bands at 4 k-points) on 16 vCPUs (AMD EPYC), summing to 93 s.", "HSE06 single point (10 atoms, 75 k-points): 20 s on 16 vCPUs (AMD EPYC).", "r²SCAN+rVV10 single point with independent-particle optics (10 atoms, 5×5×5 k-mesh, 103 bands, k·p interpolation between the k-points): 53 s on 4 vCPUs (AMD EPYC).", "r²SCAN+rVV10 single point with independent-particle optics (10 atoms, 5×5×5 k-mesh, 1 k-point for the optics, 14 empty bands): 31 s on 4 vCPUs (AMD EPYC).", "Together these used 36 vCPU-minutes."]}}